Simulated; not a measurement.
{"formula": "Zr6AgAl", "space_group": "I4/mmm", "property": "relaxed structure and formation energy", "method": {"name": "r²SCAN", "program": "dft", "known_error": "On alloys and other crystals with few anions or none in our tests, it missed measured formation enthalpies by 0.05 eV per atom and volumes by 1.5% on average. Its competing phases and elements may have used any of our builds. Put on one zero, their energies agreed within 0.13 meV per atom in nine of ten, but about one magnetic run in fifty ended in another state."}, "notes": ["A learned potential took the relaxation's first steps, and DFT finished it. No distortion of lower symmetry was looked for, except any that an order of spins or orbitals brings, so the crystal may be unstable against one.", "The hull is built from a list of measured and predicted phases of these elements, in the same method. Most of those were relaxed by a learned potential and then loosely by DFT, which in a few left the potential's cell as it was.", "In our tests the cohesive energies of 22 transition metals missed by 0.4 eV per atom on average, and a compound carries its elements' errors in proportion.", "The states at the Fermi level are averaged over about 0.1 eV.", "A label such as Zr1 counts that element's sites, in the structure's order.", "The formation energy is relative to ω-Zr (lower in r²SCAN than its usual form), fcc Ag and fcc Al.", "Our list of phases has no other structure of this formula, so none was compared."], "values": {"formation_energy_eV_per_atom": -0.103, "energy_above_hull_meV_per_atom": 89, "cohesive_energy_eV_per_atom": 5.18, "band_gap_eV": 0.0, "states_at_fermi_level_per_eV_per_atom": 1.14, "unenhanced_sommerfeld_coefficient_mJ_per_K2_per_mol_of_atoms": 2.69, "density_g_per_cm3": 6.51, "volume_Å3_per_atom": 21.75, "magnetic_order": "none", "dimensions_of_bonding": 3, "is_polar": false, "nearest_neighbours_Å": {"Zr–Ag": 3.01, "Zr–Al": 3.01, "Zr–Zr": 3.18}, "neighbours": {"Zr1": "12 Zr (4 at 3.18 and 8 at 3.21 Å) [cuboctahedron]", "Zr2": "2 Ag at 3.01 Å, 2 Al at 3.01 Å and 8 Zr (2 at 3.18 and 6 at 3.21 Å) [cuboctahedron]", "Ag": "8 Zr at 3.01 Å and 4 Al at 3.21 Å [cuboctahedron]", "Al": "8 Zr at 3.01 Å and 4 Ag at 3.21 Å [cuboctahedron]"}, "lowest_mixture_of_other_formulas": [{"formula": "Zr3Al", "space_group": "Pm-3m", "share_of_atoms": 0.5, "formation_energy_eV_per_atom": -0.309, "structure_is_from": "the Materials Project"}, {"formula": "Zr2Ag", "space_group": "I4/mmm", "share_of_atoms": 0.375, "formation_energy_eV_per_atom": -0.097, "structure_is_from": "the Materials Project"}, {"formula": "Zr", "share_of_atoms": 0.125}], "energy_above_that_mixture_meV_per_atom": 89}, "structure": {"cell": {"a": 4.536, "c": 16.913}, "sites": [["Zr", "4e", 0, 0, 0.2488], ["Zr", "8g", 0, 0.5, 0.117], ["Ag", "2a", 0, 0, 0], ["Al", "2b", 0, 0, 0.5]], "relaxed_in": "r²SCAN", "before_relaxation": {"source": "a calculated one from the Alexandria database", "space_group": "I4/mmm", "cell": {"a": 4.5, "c": 17.212}, "sites": [["Zr", "4e", 0, 0, 0.249], ["Zr", "8g", 0, 0.5, 0.1186], ["Ag", "2a", 0, 0, 0], ["Al", "2b", 0, 0, 0.5]]}}, "notes_on_the_results": {"notes": ["No lower state came from starting with parallel or opposed spins."]}, "run_times": {"relaxation_and_ground_state": ["The learned potential PET-MAD, first guess at the structure, which DFT may not use (8 atoms): 13 s on 4 vCPUs (AMD EPYC).", "r²SCAN single point, 17 runs: from 9 s (8 atoms, 243 k-points, light settings) to 38 s (16 atoms, 128 k-points, spin-polarised, light settings) on 4 vCPUs (AMD EPYC), summing to 5.5 min.", "r²SCAN single point (16 atoms, 128 k-points, spin-polarised, light settings): 11 s on 16 vCPUs (AMD EPYC).", "r²SCAN relaxation (8 atoms, 243 k-points, 7 steps): 27 s on 4 vCPUs (AMD EPYC).", "r²SCAN single point with band energies (8 atoms, 243 k-points, bands at 127 k-points): 17 s on 4 vCPUs (AMD EPYC).", "Together these used 29 vCPU-minutes."]}}